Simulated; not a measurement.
{"material": "amorphous SiO₂/largely crystalline HfO₂ with an oxide layer of 50% Ge and 50% La, at 3.6×10¹⁴ cations/cm²", "family": "thinner and thicker dipole layers between amorphous silica and largely crystalline hafnia", "design": {"dopant": "La", "codopant": "Ge", "share": 50, "cations": 4}, "added_cations_1e14_per_cm2": {"Ge": 1.81, "La": 1.81}, "method": "Learned potentials made this structure. NEP89 quenched the two films, and PET-MAD relaxed them, and then, with every mass set to 25 u, melted the middle of the stack at 5000 K, held it at 3200 K for 4.5 ps, cooled it to 1400 K in 9 ps and then to 100 K, and relaxed it. r²SCAN at 500 eV (PAW, Γ point, dipole correction) then relaxed it for up to 12 steps, towards 0.12 eV/Å. Atoms tagged 0 stayed where the potentials put them, and those tagged 2 moved as one body. The undoped stacks' and crystalline oxides' values were calculated beforehand in the DFT code, with the same PAW files. A threshold shift is the vacuum step of a blank, which is the same stack with a layer of HfO₂, less this stack's. The blank's layer has as many cations as this one. What HSE06 adds to the blank is taken from a blank with eight. No cell was tested for whether bonds still join the silica to the hafnia.", "check_against_measurements": "At this dose the method failed its check. With La, Al and Y, mean shifts from the blank were 0.165 V off, where predicting no shift gives 0.166, though the three came out in the measured order. From the stack with no layer, which wasn't the check's zero, they were 0.05 V off. The measured values were interpolated or scaled from other doses, and the other elements and quantities are unchecked at this one. No measured shift was compared for Ge. Measured with La alone, in other stacks: −55 mV for each 10¹⁴/cm² (Suarez-Segovia et al., IEEE Electron Device Letters), and −0.35 V from a cap of unknown dose (Sato et al., VLSI Symposium 2008).", "limits": "There is no silicon channel, gate metal or fixed charge, and the layer was put at the interface by hand. The potentials have no explicit long-range electrostatics. PET-MAD's energies favour large dipoles more than r²SCAN's do, so it probably exaggerates differences between layers. The slab's free faces can set its gap. The melt's height is fixed by an assumed volume for each oxide, which the added thickness mostly repeats.", "note": "This is one small glass. Its step scatters from glass to glass by 0.6 to 1.2 V, depending on the layer, so only the mean of many is a prediction. A state's shares are as the DFT code divides it among the atoms, and another division would give other shares.", "zero_of_the_shifts": "The blank only adds HfO₂ to HfO₂, which should shift nothing, yet its vacuum step lies 0.21 ± 0.05 V from that of the stack with no layer, for an unknown cause. So the zero of these shifts is unsure by about that much, and those from the blank were mostly more negative than the measured ones.", "threshold_shift_of_all_cells_V": {"mean": -0.225, "standard_error": 0.069, "cells": 127, "mean_from_the_stack_with_no_layer": -0.007}, "r2SCAN": {"vacuum_step_hafnia_less_silica_eV": -0.714, "slab_gap_eV": 4.121, "highest_filled_state_shares": {"O": 0.95, "Si": 0.0, "Hf": 0.05, "Ge": 0.0, "La": 0.0}, "lowest_empty_state_shares": {"O": 0.53, "Si": 0.03, "Hf": 0.3, "Ge": 0.13, "La": 0.01}, "threshold_shift_V": -0.796, "largest_force_left_eV_per_angstrom": 0.059, "dopants": {"Ge": {"effective_coordination_number": 4.34, "oxygen_bond_angstrom": 1.799, "share_of_its_oxygens_on_Si": 0.22, "share_of_its_oxygens_on_Hf": 0.89}, "La": {"effective_coordination_number": 4.53, "oxygen_bond_angstrom": 2.374, "share_of_its_oxygens_on_Si": 0.6, "share_of_its_oxygens_on_Hf": 0.6}}, "Si_O_Si_bridges": 43, "oxygens_on_one_Si": 10, "O_O_bonds": 0}, "structure_from_the_learned_potentials": {"cell_angstrom": [10.5, 10.5, 28.0], "elements": "O O O O O O Si O Si Si Si O O O O O Si Si Si O O O O O O Si Si Si O O O Si O O O O Si O O O O Si O O O O Si Si O O Si Si O O Si O O O O O Si Si Si Si O O O Si O O O Si O O Hf O O Hf O Hf O O O Hf O Hf O O O O Hf O Hf Hf Hf Hf O O O O O O Hf O O O Hf O Hf O O O O Hf O O Hf Hf O O O Hf O O Hf O Hf O O O Hf Hf O O O Hf Hf O O O O Hf O O O O O Ge O O O La La O Ge", "tags": "10111001101101000101001001100010000101111001000010001111001111100101010121112212222122111221211121121122211112112222121221122112211122122111222111111111111", "positions_angstrom": [[8.3, 2.558, 10.013], [5.072, 6.774, 6.458], [6.249, 5.241, 9.022], [9.237, 3.357, 12.437], [1.258, 7.983, 11.845], [7.881, 7.636, 6.121], [1.552, 8.604, 6.464], [5.465, 10.231, 11.824], [4.669, 5.291, 9.493], [4.148, 9.952, 6.296], [6.576, 0.572, 11.016], [4.841, 6.821, 10.117], [2.979, 3.093, 6.365], [4.347, 2.124, 12.393], [3.766, 5.393, 8.188], [9.77, 1.144, 8.553], [4.413, 2.364, 6.597], [4.63, 9.872, 15.606], [8.202, 1.289, 8.957], [4.305, 4.112, 10.544], [1.189, 4.68, 7.947], [5.832, 3.13, 6.289], [10.116, 9.843, 12.526], [2.469, 7.542, 7.328], [9.342, 5.638, 5.4], [0.929, 6.395, 11.597], [3.957, 0.504, 11.88], [9.357, 4.074, 5.847], [6.7, 7.83, 8.313], [0.802, 9.751, 7.327], [1.254, 6.193, 10.008], [0.252, 5.694, 8.808], [4.373, 0.968, 5.749], [9.897, 6.681, 7.808], [2.63, 5.498, 5.865], [7.404, 6.863, 10.787], [3.447, 0.871, 8.75], [7.595, 1.255, 12.141], [0.706, 9.992, 10.005], [6.616, 3.676, 11.868], [9.848, 6.239, 12.06], [7.42, 2.819, 6.569], [1.883, 1.278, 8.567], [5.908, 2.228, 15.946], [0.444, 3.66, 5.759], [4.423, 2.023, 8.185], [1.805, 4.212, 6.49], [0.62, 0.262, 8.566], [9.132, 8.371, 19.26], [3.784, 10.035, 7.889], [9.432, 7.019, 6.268], [6.34, 7.835, 6.735], [5.813, 1.85, 10.341], [9.405, 5.392, 9.74], [6.393, 6.809, 9.539], [2.225, 6.246, 14.752], [8.34, 2.939, 5.161], [7.462, 1.465, 7.502], [3.762, 8.566, 15.149], [3.573, 0.621, 10.319], [5.222, 3.02, 11.306], [8.989, 6.633, 10.736], [1.614, 4.912, 14.074], [3.541, 6.37, 6.913], [8.438, 3.956, 7.245], [7.503, 0.044, 9.787], [2.795, 9.296, 5.591], [7.993, 2.806, 11.584], [5.598, 9.187, 6.171], [9.562, 8.121, 10.393], [0.24, 7.899, 5.724], [0.113, 9.09, 11.205], [7.844, 3.114, 20.821], [0.856, 3.145, 17.156], [4.182, 6.485, 15.332], [8.952, 4.764, 19.129], [7.843, 10.115, 20.822], [4.005, 1.36, 21.318], [8.993, 1.58, 19.116], [1.34, 6.609, 22.414], [7.887, 1.362, 22.778], [10.372, 6.611, 21.02], [10.371, 3.111, 21.022], [6.69, 4.132, 16.224], [2.634, 4.86, 22.79], [1.34, 3.109, 22.414], [1.298, 0.93, 18.394], [3.514, 2.772, 16.966], [0.982, 0.16, 15.599], [7.887, 4.862, 22.777], [6.594, 3.109, 22.408], [3.861, 8.36, 19.302], [9.257, 4.86, 21.306], [2.396, 3.22, 18.624], [10.214, 4.851, 17.226], [8.102, 10.043, 18.584], [0.194, 1.36, 22.834], [8.65, 3.435, 17.096], [1.672, 8.352, 18.036], [5.448, 1.359, 22.839], [2.386, 3.533, 14.276], [4.137, 0.662, 14.754], [1.34, 10.109, 22.414], [0.193, 4.861, 22.836], [2.594, 6.613, 20.832], [4.903, 4.5, 15.171], [7.264, 7.745, 15.838], [5.971, 6.939, 14.668], [3.999, 2.643, 15.034], [10.37, 10.109, 21.023], [8.723, 8.403, 14.763], [3.737, 1.53, 19.212], [5.118, 10.11, 21.026], [6.594, 6.608, 22.407], [2.635, 1.363, 22.791], [5.447, 8.358, 22.839], [5.203, 1.637, 17.825], [9.257, 1.36, 21.306], [3.966, 6.526, 17.192], [2.592, 3.114, 20.831], [7.845, 6.614, 20.821], [8.028, 6.771, 18.636], [4.166, 10.318, 17.15], [2.635, 8.362, 22.788], [4.007, 8.359, 21.317], [7.104, 8.394, 17.806], [2.727, 6.721, 18.686], [5.447, 4.859, 22.839], [7.886, 8.361, 22.776], [0.09, 4.723, 14.769], [2.669, 9.925, 18.616], [0.044, 1.279, 16.838], [0.193, 8.358, 22.836], [5.118, 3.11, 21.026], [9.634, 2.018, 14.887], [6.594, 10.108, 22.408], [9.258, 8.36, 21.306], [3.608, 4.739, 19.204], [6.831, 5.912, 17.151], [6.42, 3.303, 18.31], [5.119, 6.609, 21.025], [4.005, 4.859, 21.318], [2.592, 10.116, 20.832], [1.224, 5.25, 18.424], [8.883, 0.109, 16.845], [9.287, 6.6, 17.092], [1.667, 5.284, 12.481], [9.319, 3.563, 14.196], [2.81, 10.291, 12.659], [6.236, 9.578, 15.477], [6.437, 0.5, 18.695], [1.601, 9.134, 14.156], [8.442, 10.496, 14.302], [7.866, 4.351, 14.668], [8.091, 3.107, 18.862]]}, "structure_after_r2SCAN": {"cell_angstrom": [10.5, 10.5, 28.0], "elements": "O O O O O O Si O Si Si Si O O O O O Si Si Si O O O O O O Si Si Si O O O Si O O O O Si O O O O Si O O O O Si Si O O Si Si O O Si O O O O O Si Si Si Si O O O Si O O O Si O O Hf O O Hf O Hf O O O Hf O Hf O O O O Hf O Hf Hf Hf Hf O O O O O O Hf O O O Hf O Hf O O O O Hf O O Hf Hf O O O Hf O O Hf O Hf O O O Hf Hf O O O Hf Hf O O O O Hf O O O O O Ge O O O La La O Ge", "tags": "10111001101101000101001001100010000101111001000010001111001111100101010121112212222122111221211121121122211112112222121221122112211122122111222111111111111", "positions_angstrom": [[8.34, 2.574, 9.975], [5.072, 6.774, 6.458], [6.299, 5.248, 8.962], [9.414, 3.323, 12.326], [1.372, 7.992, 11.827], [7.881, 7.636, 6.121], [1.552, 8.604, 6.464], [5.541, 10.203, 11.759], [4.725, 5.287, 9.457], [4.148, 9.952, 6.296], [6.659, 0.563, 11.008], [4.91, 6.788, 10.132], [2.979, 3.093, 6.365], [4.474, 2.127, 12.326], [3.766, 5.393, 8.188], [9.77, 1.144, 8.553], [4.413, 2.364, 6.597], [5.198, 9.928, 15.346], [8.202, 1.289, 8.957], [4.396, 4.088, 10.486], [1.189, 4.68, 7.947], [5.832, 3.13, 6.289], [10.317, 9.963, 12.473], [2.469, 7.542, 7.328], [9.342, 5.638, 5.4], [1.067, 6.409, 11.544], [4.053, 0.494, 11.878], [9.357, 4.074, 5.847], [6.7, 7.83, 8.313], [0.802, 9.751, 7.327], [1.289, 6.248, 9.938], [0.252, 5.694, 8.808], [4.373, 0.968, 5.749], [9.897, 6.681, 7.808], [2.63, 5.498, 5.865], [7.478, 6.83, 10.787], [3.447, 0.871, 8.75], [7.683, 1.267, 12.118], [0.778, 9.936, 9.949], [6.713, 3.667, 11.838], [10.006, 6.185, 12.057], [7.42, 2.819, 6.569], [1.883, 1.278, 8.567], [6.547, 2.314, 15.724], [0.444, 3.66, 5.759], [4.423, 2.023, 8.185], [1.805, 4.212, 6.49], [0.62, 0.262, 8.566], [9.838, 8.471, 19.044], [3.784, 10.035, 7.889], [9.432, 7.019, 6.268], [6.34, 7.835, 6.735], [5.912, 1.83, 10.281], [9.44, 5.386, 9.757], [6.459, 6.793, 9.544], [2.752, 6.335, 14.528], [8.34, 2.939, 5.161], [7.462, 1.465, 7.502], [4.296, 8.642, 14.904], [3.613, 0.632, 10.319], [5.331, 3.008, 11.234], [9.072, 6.621, 10.787], [2.118, 4.985, 13.912], [3.541, 6.37, 6.913], [8.438, 3.956, 7.245], [7.576, 0.016, 9.783], [2.795, 9.296, 5.591], [8.104, 2.811, 11.559], [5.598, 9.187, 6.171], [9.615, 8.127, 10.496], [0.24, 7.899, 5.724], [0.236, 9.102, 11.212], [8.555, 3.21, 20.607], [1.503, 3.214, 17.051], [4.772, 6.577, 15.03], [9.661, 4.845, 18.924], [8.554, 10.211, 20.608], [4.716, 1.456, 21.104], [9.662, 1.672, 18.902], [2.05, 6.705, 22.199], [8.598, 1.458, 22.564], [11.082, 6.707, 20.805], [11.082, 3.207, 20.807], [7.25, 4.253, 16.074], [3.345, 4.956, 22.575], [2.051, 3.205, 22.2], [1.906, 0.911, 18.213], [4.15, 2.828, 16.752], [1.639, 0.279, 15.45], [8.598, 4.958, 22.562], [7.305, 3.205, 22.194], [4.558, 8.449, 19.077], [9.968, 4.956, 21.092], [3.104, 3.354, 18.431], [10.879, 4.926, 17.038], [8.761, 10.125, 18.395], [0.904, 1.456, 22.62], [9.282, 3.531, 16.894], [2.41, 8.419, 17.728], [6.158, 1.455, 22.625], [2.971, 3.666, 14.121], [4.829, 0.741, 14.484], [2.051, 10.205, 22.2], [0.904, 4.957, 22.621], [3.304, 6.709, 20.618], [5.493, 4.573, 14.967], [7.887, 7.784, 15.658], [6.596, 6.985, 14.459], [4.598, 2.722, 14.82], [11.081, 10.205, 20.809], [9.372, 8.532, 14.682], [4.409, 1.617, 18.988], [5.829, 10.206, 20.812], [7.305, 6.705, 22.193], [3.345, 1.459, 22.576], [6.158, 8.455, 22.625], [5.868, 1.686, 17.592], [9.968, 1.456, 21.092], [4.646, 6.588, 16.894], [3.303, 3.21, 20.617], [8.556, 6.71, 20.607], [8.739, 6.876, 18.438], [4.791, 10.402, 16.897], [3.346, 8.458, 22.574], [4.717, 8.455, 21.102], [7.791, 8.481, 17.613], [3.459, 6.817, 18.439], [6.158, 4.956, 22.625], [8.597, 8.457, 22.562], [0.618, 4.769, 14.626], [3.346, 10.007, 18.39], [0.684, 1.37, 16.689], [0.904, 8.454, 22.622], [5.829, 3.206, 20.812], [10.2, 2.124, 14.717], [7.305, 10.204, 22.194], [9.969, 8.456, 21.092], [4.336, 4.844, 18.973], [7.501, 6.006, 17.006], [7.068, 3.355, 18.123], [5.829, 6.705, 20.81], [4.716, 4.955, 21.104], [3.303, 10.212, 20.618], [1.942, 5.369, 18.178], [9.512, 0.218, 16.656], [9.974, 6.68, 16.881], [1.936, 5.316, 12.323], [9.795, 3.648, 14.04], [2.952, 10.271, 12.704], [6.807, 9.587, 15.279], [7.076, 0.544, 18.479], [1.868, 8.999, 14.232], [8.865, 10.661, 14.232], [8.419, 4.545, 14.536], [8.76, 3.202, 18.649]]}, "run_times": ["melt and quench of 2 cells with the learned potential PET-MAD, 64 runs (155 atoms): 2,180 to 5,433 s each on 4 vCPUs (AMD EPYC, Intel Xeon).", "r²SCAN relaxation, 128 runs (155 atoms): 104 to 811 s each on 16 vCPUs (AMD EPYC, Intel Xeon).", "HSE06 single point, 4 runs (155 atoms): 494 to 588 s each on 16 vCPUs (AMD EPYC)."]}